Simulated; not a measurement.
{"formula": "NbFeIrAl", "space_group": "F-43m", "property": "Mössbauer parameters", "of": {"nucleus": "193Ir"}, "method": {"name": "r²SCAN", "program": "dft", "known_error": "These runs use the DFT code's usual PAW data, as the ground state did."}, "notes": ["The hyperfine field rests on the calculated magnetic order, leaves out its orbital and dipolar parts, which can be as large, and isn't given as a value. It has hardly been tested at this nucleus, and may be several times off.", "Spin–orbit coupling is left out, which can move the gradients at and beside Ir. In our tests it moved some heavy elements' by next to nothing, and Bi's in Bi₂Se₃ by over half.", "The gradients are those of the magnetic state, whose order, uneven filling of the orbitals or slight distortion can give a site a gradient or an asymmetry that the structure's symmetry forbids.", "The remaining notes are on the crystal's structure and ground state.", "r²SCAN puts the magnetic metals Cr, Fe and Co too low in energy beside many of their compounds, so one that has been made can seem unstable, most of all where that element is among its competing phases.", "r²SCAN can give a metal moments that are too large, or that the real one lacks, and can choose the wrong order."], "caution": "The crystal's structure or ground state is in some doubt; see the notes after the results.", "structure": {"cell": {"a": 6.127}, "sites": [["Nb", "4a", 0, 0, 0], ["Fe", "4c", 0.25, 0.25, 0.25], ["Ir", "4d", 0.75, 0.75, 0.75], ["Al", "4b", 0.5, 0.5, 0.5]], "relaxed_in": "r²SCAN", "starting_structure": "a calculated one from the Open Quantum Materials Database"}, "values": {"sites": {"Ir": {"isomer_shift_mm_per_s": 1.19, "quadrupole_splitting_mm_per_s": -0.24, "Vzz_1e21_V_per_m2": -1.54, "asymmetry": 0, "Vzz_axis": "along ⟨100⟩", "contact_hyperfine_field_T": null}}}, "ground_state": {"method": "r²SCAN", "program": "dft", "energy_above_hull_meV_per_atom": 18, "magnetic_order": "antiferromagnetic"}, "notes_on_the_results": {"notes": ["The parameters are for atoms at rest. Velocities are for the γ ray of 73 keV. The splitting has the sign of eQVzz, for the ground level's tabulated quadrupole moment Q of +751 mb (Stone, IAEA, INDC(NDS)-0833, 2021).", "At Ir the calculation gives a contact hyperfine field of size 3.9 T.", "By Löwdin's projections in the DFT code, Ir's d orbitals hold 7.99 electrons, and dxy + dx²−y² − (dxz + dyz)/2 − dz² is −0.02, with z along the axis of Vzz. These counts move charge from anions to cations, so they compare only between sites with like neighbours, and to about 0.03 electron. A positive imbalance makes Vzz more positive, but uneven p orbitals, which aren't counted, often outweigh it.", "The isomer shift is against Ir metal, from the density at the nucleus by a straight line that is fitted to the measured shifts of 7 sites. So few sites make the known error itself unsure, and five of them are complex ions, which we calculated in salts of our own choice.", "The structure's symmetry would allow no gradient at Ir, but the magnetic order, or a distortion too slight to be shown, breaks that symmetry.", "The remaining notes are on the crystal's structure and ground state.", "In its magnetic order, a distortion strains the crystal by up to 0.8%, which is averaged out in the structure that is given."]}, "run_times": {"this_property": ["r²SCAN single point with electric field gradients (8 atoms, 3,528 k-points, spin-polarised): 2.0 min on 16 vCPUs (Intel Xeon).", "r²SCAN single point with electric field gradients on a coarser k-mesh as a check (8 atoms, 1,694 k-points, spin-polarised): 3.0 min on 4 vCPUs (Intel Xeon).", "r²SCAN single point (8 atoms, 768 k-points, spin-polarised): 25 s on 4 vCPUs (AMD EPYC).", "Together these used 45 vCPU-minutes."]}}